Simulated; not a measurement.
{"formula": "Sr2MnMoO6", "space_group": "P2_1/c", "property": "Bader charges", "method": {"name": "r²SCAN+U (U = 1.7 eV on Mn and 2.7 eV on Mo), with Bader's analysis of the density", "program": "our DFT code", "known_error": "In our tests on over 100 crystals, our DFT code's and VASP's mean charges of an element differed by 0.01 e in the median, and by about 0.3 e at most, in perchlorates, where our DFT code's match a calculation with all the electrons."}, "notes": ["A Bader charge is not an oxidation state: in a salt it's usually smaller, and in an alloy it also counts how the atoms share the space.", "Our own script averages the atoms' charges, and gives any maximum of the density on a bond between two like atoms of a non-metal or metalloid to those atoms.", "The remaining notes are on the crystal's structure and ground state.", "In our tests on oxides of divalent Mn or Ni, the gap in r²SCAN with a U was mostly too narrow, by up to 1.8 eV.", "r²SCAN+U can choose the wrong magnetic order, or give one to a crystal that really has none."], "values": {"mean_charges_e": {"Sr": 1.64, "Mn": 1.58, "Mo": 2.88, "O": -1.29}, "mean_basin_volumes_Å3": {"Sr": 15.9, "Mn": 9.3, "Mo": 8.3, "O": 13.2}}, "structure": {"cell": {"a": 5.662, "b": 5.676, "c": 9.788, "beta": 125.23}, "sites": [["Sr", "4e", 0.2542, 0.0281, 0.7495], ["Mn", "2a", 0, 0, 0], ["Mo", "2d", 0.5, 0, 0.5], ["O", "4e", 0.2011, 0.0127, 0.2642], ["O", "4e", 0.2655, 0.7046, 0.0321], ["O", "4e", 0.3317, 0.2316, 0.0339]], "relaxed_in": "r²SCAN+U (U = 1.7 eV on Mn and 2.7 eV on Mo)", "starting_structure": "a measured one from the Crystallography Open Database"}, "ground_state": {"method": "r²SCAN+U", "program": "our DFT code", "energy_above_hull_meV_per_atom": 0, "magnetic_order": "antiferromagnetic"}, "run_times": {"this_property": ["Our DFT code, r²SCAN+U single point with Bader charges (40 atoms, 80 k-points, spin-polarised): 45 s on 16 vCPUs (AMD EPYC)."]}}